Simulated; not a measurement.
{"title": "Solution and diffusion of N in amorphous Ti₄₂C₁₇N₄₁", "host": "amorphous Ti₄₂C₁₇N₄₁", "guest": "N", "method": "Plane-wave PAW DFT in VASP 6.6.1, as means over periodic cells of 100 to 120 atoms that learned potentials quenched. The learned potential PET-MAD-S 1.6 mapped the guest's sites and hops. r²SCAN chose among them, and relaxed the lowest site and the highest saddle. PBEsol and RPBE are single points on those structures, scaled to their own volumes of the host, and may themselves prefer others. The searches, relaxations and vibrations used 400 eV, the k-point (¼, ¼, ¼), Gaussian smearing of 0.15 eV and, for most elements, cheaper PAW files. The final single points used 500 eV, a shifted 2×2×2 mesh and smearing of 0.1 eV, extrapolated to none, with the files C_GW_new, N_GW_new, Ti_sv. Atoms were moved without spin. r²SCAN's final run was repeated from starting moments for the glass alone, and for another structure if that or a rough test of its own gained over 0.01 eV. The lower counts, and the other methods have no spin. r²SCAN favours moments, so a few μB in a cell needn't mean that the real glass is magnetic. The potential's own forces on the glass alone were subtracted from it, and we added weak springs against the glass's rearrangements, which it puts too low. Sites and tops were ranked by DFT's single points, less the potential's estimate of their further relaxation, and it also chose the steps of DFT's relaxations. The highest saddle was converged on DFT's forces, has a negative curvature along its mode, and was relaxed to both sides. The energies of the other sites and tops are r²SCAN's single points at structures that the potential relaxed, and so are too high, and can lie over the converged saddle. The chain's neighbours and jumps are all the potential's, and its sample of places is spread evenly over the potential's ranking.", "lab_check": "This sort of case hasn't been checked against measurements. For H in metallic glasses, the same calculation mostly gave barriers that were too high, by 30 to 80%, and too low a D.", "known_errors": "Six cells with H, O or F were repeated in r²SCAN in four ways: on a 3×3×3 mesh, at 600 eV with more exact PAW files, relaxed on the final settings, and in a second program (our DFT code). The activation energy of diffusion moved by at most 0.08 eV or 6%, and the solution energy by at most 0.03 eV or 14% for H, and 0.11 eV or 3% for O and F. The search can err by more. A harder map, from another seed, changed neither energy in three cells with H. In six with O or F it left the solution energy alone, and changed the activation energy by −7 to +3%, or once by −13% through a fall of the glass's own. In three with Cl it moved the solution energy by −0.9 to +0.2 eV (up to 70%), and the activation energy by −8 to +39%. Relaxing four more sites in DFT gave a lower total energy in 2 of 12 cells with O or F, by 8 and 24% of the activation energy, perhaps through falls of the glass's own. No other guest had these tests. They came before a further search, with the guest in each host atom's place, which a cell names if it had it. Between the cells of one glass, the activation energy of diffusion has a standard deviation of about 15%. The solution energy's is 0.06 eV for H in alloys and 0.2 eV in nitrides and carbides (of a typical 0.4 eV), 0.2 to 0.3 eV for N, O and F (about 10%), 0.3 to 0.4 eV for B, C and Cl (35 to 50%), and 0.2, 0.45 and 0.7 eV for He, S and Ar (about 20%). Br's is 0.7 eV, as large as its typical value. A smaller difference between two hosts may be chance.", "the_host": {"cells": "3 periodic cells with no surface, chosen from four or five for a low energy and no strong Bragg peak, though so small a cell can be partly ordered or demixed. Learned potentials quenched them from the melt (NEP89, under 1 GPa, at about 100 K/ps; PET-MAD-S 1.6 at about 800 K/ps), with springs to keep hot anions from pairing. The learned PET-MAD-S 1.6 annealed each briefly and kept whichever of 380 or more local disturbances, swaps of unlike atoms among them, lowered it, and r²SCAN relaxed it to about zero stress, in our DFT code, which also gave its density and modulus. Such a glass can still settle further, and a deposited film can be more porous, less pure or crystalline.", "atoms_in_a_cell": {"C": 20, "N": 50, "Ti": 50}, "density_g_cm3": 4.28, "rough_bulk_modulus_GPa": 150.0}, "definitions": "The guest is one added, neutral atom in a cell of fixed size. No atom is taken out, so a slow reaction with the film could end lower. Its solution energy is that of the lowest site found, over the glass and one atom's share of N₂ gas, in the same method. The activation energy of permeation is that of the highest saddle on the lowest chain of hops found that repeats without end, in whichever direction is easiest, from the same zero, and can be negative. That of diffusion is the difference of the two. Both are for a dilute guest that has found the lowest site, with no pores, surfaces or other guests, and none of the three includes vibrations. A chain restores the glass once in each period, so any easier way that leaves it changed, as by trading places with its atoms, is missed. Sites at which the potential shows that the glass has had a fall of its own aren't used. Where DFT still finds that the glass's moves at the site or the saddle lower it without the guest, that energy counts from the lower glass. The guest's own damage can hide such a fall, and none is taken out of the total energies of the chain and the other places. Vibrations are the guest's own, harmonic, with the host held, and at the saddle the two highest count. All three can be real there, since the unstable mode also moves the host. A zero-point term is to be added to its energy. D can be off by several orders of magnitude, and by most when cold. It's the chain's mean squared jump times the quantum harmonic rate from the lowest site over the highest saddle, with no tunnelling, no other sites filled and no other saddles. Its mean over the cells is geometric. A partial volume comes from the rise in pressure and the host's rough bulk modulus, and so does the estimated change at a relaxed volume, which isn't included in any value. Neighbours are at most 15% farther than the nearest atom, or 28% once each distance is divided by the sum of the two covalent radii. atoms_near gives the x, y and z from the guest, in Å, of the atoms within 3.4 Å. Charges are Bader's.", "means_over_the_cells": {"solution_energy_eV": {"r²SCAN": -1.55, "PBEsol": -1.54, "RPBE": -0.84}, "activation_energy_of_permeation_eV": {"r²SCAN": 1.95, "PBEsol": 1.69, "RPBE": 2.37}, "activation_energy_of_diffusion_eV": {"r²SCAN": 3.5, "PBEsol": 3.23, "RPBE": 3.21}, "zero-point_terms_eV": {"r²SCAN": {"solution_energy": 0.02, "activation_energy_of_permeation": -0.01, "activation_energy_of_diffusion": -0.03}}, "log10_of_D_in_m²_per_s": {"25 °C": {"r²SCAN": -65.4, "PBEsol": -60.8, "RPBE": -60.6, "spread": 4.9}, "100 °C": {"r²SCAN": -53.6, "PBEsol": -49.9, "RPBE": -49.7, "spread": 3.9}, "400 °C": {"r²SCAN": -32.6, "PBEsol": -30.5, "RPBE": -30.4, "spread": 2.2}}, "log10_of_the_ideal_gas's_pressure_in_bar_that_half_fills_the_lowest_site": {"25 °C": {"r²SCAN": -43.5, "PBEsol": -43.1, "RPBE": -19.6, "spread": 23.9}, "100 °C": {"r²SCAN": -32.9, "PBEsol": -32.6, "RPBE": -13.8, "spread": 19.1}, "400 °C": {"r²SCAN": -14.3, "PBEsol": -14.1, "RPBE": -3.7, "spread": 10.6}}}, "methods_agree_on_the_sign_of": {"solution_energy": true, "activation_energy_of_permeation": true}, "methods'_spread_as_a_%_of_the_activation_energy_of_diffusion": 8, "by_cell": {"cell 1": {"search": "On the potential, 220 starts, 100 shakes of the lower sites and 797 rough paths gave sites at 156 places over 1 Å apart, and 66 saddles. No saddles were found to join 29 of the paths that were refined, which count by their highest points. In its further search for the lowest site, 1758 starts had the guest in a host atom's place, and that atom in a hole beside it.", "solution_energy_eV": {"r²SCAN": -1.44, "PBEsol": -1.48, "RPBE": -0.7}, "activation_energy_of_permeation_eV": {"r²SCAN": 1.8, "PBEsol": 1.81, "RPBE": 2.36}, "activation_energy_of_diffusion_eV": {"r²SCAN": 3.25, "PBEsol": 3.28, "RPBE": 3.06}, "r²SCAN": {"lowest_site": {"neighbours_Å": "C 1.34, Ti 1.96, Ti 2.15, Ti 2.41", "charge_e": -1.55, "cell's_moment_μB": {"with_the_guest": 0.0, "glass_alone": 0.0}, "wavenumbers_per_cm": "327, 508, 943", "partial_volume_Å³": 0.8, "estimated_change_at_a_relaxed_volume_eV": 0.0, "host's_largest_move_Å": "N 0.58", "without_the_guest": "the glass relaxes back", "atoms_near": "C 0.91 -0.77 0.61; Ti -1.24 0.69 -1.35; Ti -0.61 -2.02 -0.44; N 1.89 -0.43 1.40; Ti 0.60 2.21 0.76; N -1.23 1.66 1.55; Ti -2.17 -0.23 1.48; N -1.83 -1.21 -1.80; C 1.94 1.96 -0.86; N 0.84 -2.25 -1.81; N -2.07 -2.11 1.01; N -0.35 0.81 -3.05; C 2.23 1.35 -2.08; C 2.82 1.78 0.17"}, "highest_saddle": {"neighbours_Å": "C 1.93, Ti 1.94, Ti 1.96, Ti 2.19", "charge_e": -1.29, "cell's_moment_μB": {"with_the_guest": 0.0, "glass_alone": 0.0}, "wavenumbers_per_cm": "162i, 302, 590", "partial_volume_Å³": 3.3, "estimated_change_at_a_relaxed_volume_eV": 0.0, "host's_largest_move_Å": "N 2.03", "without_the_guest": "the glass relaxes back", "atoms_near": "C 1.23 1.48 0.00; Ti 1.28 -0.03 -1.46; Ti -0.48 1.32 1.37; Ti 0.31 -1.57 1.50; N -1.48 -2.16 0.75; N 0.90 0.24 2.58; Ti -0.72 -2.49 -0.95; N 1.03 -2.84 -0.13; Ti 2.51 0.66 1.57; N 0.53 1.01 -2.86; Ti -1.35 -0.41 -2.82; N 2.74 -1.13 1.13; N 0.48 -1.71 -2.64; N -2.19 2.24 0.64"}, "total_energies_over_the_lowest_site's_on_the_searches'_settings_eV": {"an_even_sample_of_the_places": [["1 C, 2 Ti", 1.02], ["1 C, 3 Ti", 1.83], ["6 Ti", 2.47], ["1 C, 1 N, 2 Ti", 2.88], ["1 C, 5 Ti", 2.59], ["1 C, 3 Ti", 3.24], ["1 N, 3 Ti", 3.15], ["1 N, 2 Ti", 3.58], ["1 N, 4 Ti", 3.92], ["1 N, 3 Ti", 4.15]], "one_period_of_the_chain": [{"from": "1 C, 3 Ti", "site_eV": 3.17, "jump_Å": 1.2, "through": "1 C, 3 Ti", "converged_saddle_eV": 3.25}, {"from": "4 Ti", "site_eV": 1.27, "jump_Å": 0.6, "through": "1 N, 4 Ti", "top_eV": 3.05}, {"from": "1 N, 4 Ti", "site_eV": 2.11, "jump_Å": 0.6, "through": "1 N, 4 Ti", "top_eV": 2.79}, {"from": "1 N, 3 Ti", "site_eV": 2.7, "jump_Å": 2.0, "through": "1 N, 1 Ti", "rough_path's_top_eV": 3.39}, {"from": "1 N, 2 Ti", "site_eV": 2.08, "jump_Å": 1.7, "through": "1 N, 3 Ti", "top_eV": 2.84}, {"from": "4 Ti", "site_eV": 1.27, "jump_Å": 1.7, "through": "1 N, 4 Ti", "top_eV": 2.92}, {"from": "1 N, 4 Ti", "site_eV": 2.21, "jump_Å": 2.1, "through": "1 N, 2 Ti", "top_eV": 3.12}, {"from": "1 N, 3 Ti", "site_eV": 2.5, "jump_Å": 0.4, "through": "1 N, 3 Ti", "top_eV": 2.52}, {"from": "1 N, 3 Ti", "site_eV": 2.4, "jump_Å": 1.1, "through": "1 N, 3 Ti", "top_eV": 2.61}, {"from": "1 N, 4 Ti", "site_eV": 2.14, "jump_Å": 0.2, "through": "1 N, 4 Ti", "top_eV": 2.91}, {"from": "4 Ti", "site_eV": 1.28, "jump_Å": 2.0, "through": "1 C, 3 Ti", "rough_path's_top_eV": 2.37}, {"from": "1 C, 3 Ti", "site_eV": 1.09, "jump_Å": 2.8, "through": "1 C, 3 Ti", "rough_path's_top_eV": 2.03}, {"from": "3 Ti", "site_eV": 1.62, "jump_Å": 3.3, "through": "1 C, 3 Ti", "rough_path's_top_eV": 2.91}, {"from": "1 C, 3 Ti", "site_eV": 1.45, "jump_Å": 1.2, "through": "1 C, 3 Ti", "top_eV": 2.26}, {"from": "1 C, 3 Ti", "site_eV": 2.15, "jump_Å": 0.6, "saddle": "none on the potential"}, {"from": "1 C, 3 Ti", "site_eV": 3.31, "jump_Å": 1.0, "through": "1 C, 2 Ti", "top_eV": 3.34}]}}}, "cell 2": {"search": "On the potential, 220 starts, 100 shakes of the lower sites and 511 rough paths gave sites at 154 places over 1 Å apart, and 22 saddles. No saddles were found to join 4 of the paths that were refined, which count by their highest points. In its further search for the lowest site, 1773 starts had the guest in a host atom's place, and that atom in a hole beside it.", "solution_energy_eV": {"r²SCAN": -1.68, "PBEsol": -1.53, "RPBE": -0.94}, "activation_energy_of_permeation_eV": {"r²SCAN": 1.84, "PBEsol": 1.34, "RPBE": 2.13}, "activation_energy_of_diffusion_eV": {"r²SCAN": 3.52, "PBEsol": 2.87, "RPBE": 3.06}, "r²SCAN": {"lowest_site": {"neighbours_Å": "Ti 1.94, Ti 2.00, Ti 2.18, Ti 2.23, Ti 2.46", "charge_e": -1.63, "cell's_moment_μB": {"with_the_guest": 0.0, "glass_alone": 0.0}, "wavenumbers_per_cm": "361, 444, 639", "partial_volume_Å³": -2.5, "estimated_change_at_a_relaxed_volume_eV": 0.0, "host's_largest_move_Å": "C 2.26", "without_the_guest": "the glass relaxes to another state, at +0.84 eV on the searches' settings", "atoms_near": "Ti -1.53 0.44 1.10; Ti 0.74 1.15 -1.45; Ti 1.34 0.53 1.65; Ti -1.20 -1.09 -1.53; Ti -0.25 -2.03 1.37; C 2.53 -0.73 0.11; N 2.47 -0.39 -1.11; N -2.73 -0.25 -0.42; N -0.14 -0.46 2.75; N -1.17 0.55 -2.58; N -1.41 -2.72 -0.15; Ti -2.26 1.78 -1.23; N -0.16 2.20 2.24; N -0.48 2.76 -1.57; N -2.31 -1.24 2.01; N 0.16 -2.29 -2.39"}, "highest_saddle": {"neighbours_Å": "C 1.38, Ti 2.07, Ti 2.10, Ti 2.58", "charge_e": -1.17, "cell's_moment_μB": {"with_the_guest": 0.0, "glass_alone": 0.0}, "wavenumbers_per_cm": "247i, 532, 769", "partial_volume_Å³": 2.6, "estimated_change_at_a_relaxed_volume_eV": 0.0, "host's_largest_move_Å": "C 0.60", "without_the_guest": "the glass relaxes back", "atoms_near": "C -0.08 -0.50 1.28; C -1.19 -0.91 -1.01; Ti 0.69 -0.42 -1.91; Ti -0.45 1.55 1.34; N -0.55 -1.76 1.44; N 2.29 -0.63 -0.64; Ti -2.26 -0.90 0.86; C -0.59 -2.09 -1.52; N -2.40 1.09 0.50; Ti -2.12 0.97 -1.42; C 0.56 2.75 -0.14; Ti 2.71 0.21 1.15; C 1.92 2.30 -0.21; C -0.43 1.34 -2.96"}, "total_energies_over_the_lowest_site's_on_the_searches'_settings_eV": {"an_even_sample_of_the_places": [["4 Ti", 1.56], ["2 C, 1 Ti", 2.9], ["1 C, 4 Ti", 2.46], ["1 N, 5 Ti", 2.93], ["1 N, 3 Ti", 3.39], ["1 N, 4 Ti", 3.33], ["1 N, 4 Ti", 3.57], ["1 N, 4 Ti", 3.98], ["2 N, 2 Ti", 4.18], ["1 N, 4 Ti", 4.72]], "one_period_of_the_chain": [{"from": "2 C, 4 Ti", "site_eV": 3.4, "jump_Å": 2.4, "through": "1 C, 3 Ti", "converged_saddle_eV": 3.5}, {"from": "1 C, 3 Ti", "site_eV": 1.52, "jump_Å": 1.6, "through": "1 C, 2 Ti", "top_eV": 2.46}, {"from": "1 C, 3 Ti", "site_eV": 2.37, "jump_Å": 2.6, "through": "1 C, 1 Ti", "rough_path's_top_eV": 3.51}, {"from": "1 C, 2 Ti", "site_eV": 1.25, "jump_Å": 1.8, "through": "2 Ti", "top_eV": 2.35}, {"from": "4 Ti", "site_eV": 1.56, "jump_Å": 2.0, "through": "1 C, 3 Ti", "top_eV": 3.63}, {"from": "1 C, 2 Ti", "site_eV": 2.94, "jump_Å": 1.4, "through": "1 C, 2 Ti", "top_eV": 2.97}, {"from": "1 C, 5 Ti", "site_eV": 1.32, "jump_Å": 1.0, "through": "1 C, 4 Ti", "top_eV": 2.4}, {"from": "1 C, 4 Ti", "site_eV": 2.35, "jump_Å": 2.1, "through": "1 C, 3 Ti", "top_eV": 3.61}, {"from": "1 C, 5 Ti", "site_eV": 2.13, "jump_Å": 0.1, "saddle": "none on the potential"}, {"from": "1 C, 5 Ti", "site_eV": 1.88, "jump_Å": 2.7, "through": "1 C, 4 Ti", "rough_path's_top_eV": 3.5}, {"from": "4 Ti", "site_eV": 1.98, "jump_Å": 0.2, "through": "4 Ti", "top_eV": 1.94}, {"from": "4 Ti", "site_eV": 1.93, "jump_Å": 0.6, "through": "3 Ti", "top_eV": 2.69}, {"from": "3 Ti", "site_eV": 2.71, "jump_Å": 2.0, "through": "3 Ti", "top_eV": 2.99}, {"from": "1 C, 4 Ti", "site_eV": 1.83, "jump_Å": 1.0, "through": "1 C, 4 Ti", "top_eV": 2.47}, {"from": "1 C, 4 Ti", "site_eV": 1.98, "jump_Å": 0.5, "through": "1 C, 3 Ti", "top_eV": 2.0}, {"from": "1 C, 4 Ti", "site_eV": 1.99, "jump_Å": 1.5, "through": "2 C, 3 Ti", "top_eV": 3.47}, {"from": "1 C, 4 Ti", "site_eV": 2.76, "jump_Å": 0.3, "saddle": "none on the potential"}]}}}, "cell 3": {"search": "On the potential, 220 starts, 100 shakes of the lower sites and 777 rough paths gave sites at 152 places over 1 Å apart, and 87 saddles. No saddles were found to join 47 of the paths that were refined, which count by their highest points. Of its 271 minima, 2 weren't used, as the glass there had made a move that, on the potential, also lowers it without the guest. In its further search for the lowest site, 1813 starts had the guest in a host atom's place, and that atom in a hole beside it.", "solution_energy_eV": {"r²SCAN": -1.52, "PBEsol": -1.6, "RPBE": -0.88}, "activation_energy_of_permeation_eV": {"r²SCAN": 2.21, "PBEsol": 1.93, "RPBE": 2.63}, "activation_energy_of_diffusion_eV": {"r²SCAN": 3.73, "PBEsol": 3.53, "RPBE": 3.51}, "r²SCAN": {"lowest_site": {"neighbours_Å": "Ti 1.90, Ti 2.03, Ti 2.03, Ti 2.24", "charge_e": -1.56, "cell's_moment_μB": {"with_the_guest": 0.0, "glass_alone": 0.0}, "wavenumbers_per_cm": "323, 475, 661", "partial_volume_Å³": 0.9, "estimated_change_at_a_relaxed_volume_eV": 0.0, "host's_largest_move_Å": "C 2.80", "without_the_guest": "the glass relaxes to another state, at +0.99 eV on the searches' settings", "atoms_near": "Ti 1.83 -0.06 -0.50; Ti -0.18 2.00 -0.27; Ti -1.44 -0.09 1.43; Ti -1.49 -0.63 -1.55; N -1.83 -1.78 -0.03; N -1.46 2.01 1.22; N 1.79 1.94 -0.88; N -1.76 1.81 -1.41; C 1.79 -1.78 -1.81; C 1.64 -0.48 -2.61; Ti -0.19 -3.04 -0.71; N 1.31 2.21 1.98; N -0.38 0.43 3.27; N -0.88 -2.13 -2.49"}, "highest_saddle": {"neighbours_Å": "N 1.81, Ti 1.99, Ti 2.06, Ti 2.19, Ti 2.34", "charge_e": -1.09, "cell's_moment_μB": {"with_the_guest": 0.0, "glass_alone": 0.0}, "wavenumbers_per_cm": "199i, 381, 553", "partial_volume_Å³": 3.5, "estimated_change_at_a_relaxed_volume_eV": 0.0, "host's_largest_move_Å": "N 0.49", "without_the_guest": "the glass relaxes back", "atoms_near": "N -0.40 -1.64 -0.65; Ti 1.82 0.76 0.19; Ti -1.89 -0.70 0.43; Ti -0.75 1.73 -1.12; Ti 1.20 -1.21 -1.60; N 1.16 1.10 -1.88; C 0.04 2.37 0.91; N -2.41 1.16 -0.06; N -0.54 1.85 2.01; Ti 0.11 -2.82 0.83; N 2.03 0.38 2.11; C -0.09 -1.57 2.55; N 2.86 -0.80 -0.54; Ti -1.58 -1.31 -2.49; C -1.54 0.65 -2.77"}, "total_energies_over_the_lowest_site's_on_the_searches'_settings_eV": {"an_even_sample_of_the_places": [["1 C, 3 Ti", 1.56], ["1 C, 1 Ti", 1.76], ["1 C, 2 Ti", 2.2], ["3 Ti", 2.36], ["1 N, 4 Ti", 2.83], ["1 C, 3 Ti", 2.82], ["1 N, 4 Ti", 3.32], ["1 N, 4 Ti", 3.52], ["1 C, 1 N, 3 Ti", 3.68], ["2 C, 3 Ti", 4.15]], "one_period_of_the_chain": [{"from": "1 C, 3 Ti", "jump_Å": 2.8, "through": "1 N, 4 Ti", "converged_saddle_eV": 3.68}, {"from": "5 Ti", "jump_Å": 3.7, "through": "1 N, 2 Ti", "converged_saddle_eV": 3.15}, {"from": "1 C, 3 Ti", "jump_Å": 1.8, "through": "1 C", "rough_path's_top_eV": 2.59}, {"from": "1 C, 3 Ti", "jump_Å": 3.1, "through": "1 C, 3 Ti", "rough_path's_top_eV": 3.34}, {"from": "1 N, 4 Ti", "jump_Å": 1.5, "through": "1 N, 4 Ti", "top_eV": 3.3}, {"from": "1 N, 3 Ti", "jump_Å": 0.9, "through": "1 N, 3 Ti", "top_eV": 2.52}, {"from": "4 Ti", "jump_Å": 0.4, "through": "4 Ti", "top_eV": 1.81}, {"from": "4 Ti", "jump_Å": 0.1, "through": "4 Ti", "top_eV": 1.59}, {"from": "5 Ti", "jump_Å": 3.4, "through": "1 C, 4 Ti", "rough_path's_top_eV": 2.3}, {"from": "1 C, 3 Ti", "jump_Å": 1.6, "through": "1 C, 2 Ti", "top_eV": 1.87}, {"from": "1 C, 2 Ti", "jump_Å": 1.6, "through": "1 C, 2 Ti", "rough_path's_top_eV": 1.98}, {"from": "1 C, 3 Ti", "jump_Å": 0.4, "through": "1 C, 3 Ti", "top_eV": 2.11}, {"from": "3 Ti", "jump_Å": 0.9, "through": "1 C, 4 Ti", "rough_path's_top_eV": 2.98}, {"from": "1 C, 4 Ti", "jump_Å": 1.3, "through": "1 C, 4 Ti", "rough_path's_top_eV": 3.59}, {"from": "1 C, 1 N, 5 Ti", "jump_Å": 0.1, "through": "1 C, 4 Ti", "rough_path's_top_eV": 3.59}, {"from": "1 C, 5 Ti", "jump_Å": 1.2, "through": "1 C, 3 Ti", "top_eV": 2.53}, {"from": "1 C, 3 Ti", "jump_Å": 0.0, "through": "1 C, 3 Ti", "top_eV": 1.74}, {"from": "1 C, 3 Ti", "jump_Å": 1.7, "through": "1 C, 3 Ti", "rough_path's_top_eV": 2.36}, {"from": "1 C, 4 Ti", "jump_Å": 0.4, "through": "1 C, 3 Ti", "top_eV": 2.64}, {"from": "1 C, 3 Ti", "jump_Å": 0.8, "through": "1 C, 3 Ti", "top_eV": 2.14}, {"from": "1 C, 3 Ti", "jump_Å": 1.5, "through": "1 C, 2 Ti", "top_eV": 2.81}]}}}}, "doubts": ["The chain is one on which the added N atom itself travels. Trading places with the host's own N wasn't searched, and may be easier.", "Some of these results are doubtful; see the notes after them."], "notes_on_the_results": {"doubts": ["In cell 2, at the lowest site one of the host's C atoms has moved 2.3 Å, to another place. The search can miss lower sites of that sort, and the way to this one wasn't calculated.", "In cell 3, at the lowest site one of the host's C atoms has moved 2.8 Å, to another place. The search can miss lower sites of that sort, and the way to this one wasn't calculated.", "In cell 3, DFT didn't join one of the chain's converged saddles to both sites of its hop, so that hop may have a higher one.", "In cell 3, a hop that seemed lower was passed over, as DFT's runs on it didn't converge, so a lower chain may be missed."]}, "run_times": ["r²SCAN relaxation of the glass alone, in VASP, 3 runs (120 atoms): 611 to 704 s each on 16 vCPUs (AMD EPYC).", "a map of the guest's sites and hops on the learned potential PET-MAD-S 1.6, 3 runs (121 atoms): 5,290 to 9,592 s each on 32 vCPUs (AMD EPYC).", "r²SCAN single points, relaxations and vibrations at the guest's sites, in VASP, 6 runs (121 atoms): 1,820 to 3,437 s each on 32 vCPUs (AMD EPYC).", "final r²SCAN single point without spin, in VASP, 12 runs (120 to 121 atoms): 683 to 1,534 s each on 32 vCPUs (AMD EPYC, Intel Xeon).", "final r²SCAN single point with spin, in VASP, 3 runs (120 atoms): 2,010 to 3,174 s each on 32 vCPUs (AMD EPYC).", "r²SCAN single points with and without spin, in VASP, 9 runs (120 to 121 atoms): 454 to 993 s each on 16 vCPUs (AMD EPYC, Intel Xeon).", "final PBEsol single point without spin, in VASP, 12 runs (120 to 121 atoms): 350 to 749 s each on 32 vCPUs (AMD EPYC, Intel Xeon).", "final RPBE single point without spin, in VASP, 12 runs (120 to 121 atoms): 379 to 691 s each on 32 vCPUs (AMD EPYC, Intel Xeon).", "r²SCAN relaxation of the glass with its guest taken out, in VASP, 15 runs (120 atoms): 716 to 2,347 s each on 16 vCPUs (AMD EPYC, Intel Xeon).", "r²SCAN single points, saddles and vibrations along the guest's chains of hops, in VASP, 3 runs (121 atoms): 9,540 to 47,551 s each on 32 vCPUs (AMD EPYC, Intel Xeon).", "the guest in the host's atoms' places, on the learned potential PET-MAD-S 1.6, 3 runs (121 atoms): 2,625 to 2,786 s each on 32 vCPUs (AMD EPYC, Intel Xeon).", "r²SCAN single points of the guest's gas or crystal, in VASP (2 atoms): 238 s on 16 vCPUs (Intel Xeon).", "PBEsol single points of the guest's gas or crystal, in VASP (2 atoms): 214 s on 16 vCPUs (AMD EPYC).", "RPBE single points of the guest's gas or crystal, in VASP (2 atoms): 328 s on 16 vCPUs (AMD EPYC)."]}